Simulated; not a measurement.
{"formula": "C9H11Cl2NO2", "space_group": "C2/m", "property": "band gap under pressure", "method": {"name": "r²SCAN+rVV10, from cells of slightly less and more volume with the shape and atoms relaxed, at 0 K", "program": "dft", "known_error": "In our tests of r²SCAN on nine mostly stiff crystals without moments, the gap's dE/d ln V was on average 1.0 eV from the measured one and its dE/dP 7 meV per GPa, though a soft crystal's error per GPa can be many times that."}, "notes": ["Its molecules, chains or layers are only weakly bound to one another, so the modulus, and any slope per GPa, is rough.", "The remaining notes are on the crystal's structure and ground state.", "In a crystal of molecules, the gap in r²SCAN+rVV10 was typically 35 to 45% narrower than by G₀W₀ in our tests."], "values": {"gap_slope_with_pressure_meV_per_GPa": -127, "gap_slope_with_log_volume_eV": 1.39, "least_direct_gap_slope_with_log_volume_eV": 1.15, "hydrostatic_bulk_modulus_GPa": 10.9}, "structure": {"cell": {"a": 12.607, "b": 8.686, "c": 8.846, "beta": 106.62}, "sites": [["C", "4i", 0.1622, 0, 0.0403], ["C", "4i", 0.2093, 0, 0.3203], ["C", "4i", 0.2884, 0, 0.0892], ["C", "8j", 0.0412, 0.3629, 0.7526], ["C", "8j", 0.1673, 0.3575, 0.807], ["C", "8j", 0.2187, 0.3572, 0.6672], ["H", "4i", 0.0412, 0, 0.1544], ["H", "8j", 0.0091, 0.3498, 0.8547], ["H", "8j", 0.0098, 0.2678, 0.6712], ["H", "8j", 0.1536, 0.3611, 0.5551], ["H", "8j", 0.1916, 0.2529, 0.8762], ["H", "8j", 0.2314, 0.246, 0.3291], ["O", "4i", 0.1029, 0, 0.9025], ["O", "4i", 0.5, 0, 0.3316], ["N", "4i", 0.1254, 0, 0.168], ["Cl", "4i", 0.1383, 0, 0.4704], ["Cl", "4i", 0.333, 0, 0.914]], "relaxed_in": "r²SCAN+rVV10", "starting_structure": "a measured one from the Crystallography Open Database"}, "ground_state": {"method": "r²SCAN+rVV10", "program": "dft", "energy_above_hull_meV_per_atom": 238, "band_gap_eV": 4.9, "magnetic_order": "none"}, "notes_on_the_results": {"notes": ["With 2% less and more volume (steps of 0.02 in ln V), and the shape and atoms relaxed, the pressure changes by +0.24 and −0.19 GPa, which is a bulk modulus of 10.9 GPa. Each 1% of volume changes a by 0.16%, b by 0.24% and c by 0.69%, and the angles too.", "The r²SCAN+rVV10 gap changes by −29 meV when squeezed and by +26 meV when stretched, so dE/d ln V is 1.39 eV and dE/dP is −127.4 meV per GPa.", "The least direct gap changes by −27 meV when squeezed and by +19 meV when stretched, so its dE/d ln V is 1.15 eV and its dE/dP is −105.6 meV per GPa.", "The remaining notes are on the crystal's structure and ground state.", "Its volume ends 8% smaller and its cell's c ends 7% shorter than in the measured structure from which it began. The calculation leaves out thermal and zero-point expansion."]}, "run_times": {"this_property": ["r²SCAN+rVV10 relaxation in a fixed cell, 9 runs (50 atoms, 84 k-points): from 16 s (1 step) to 65 s (9 steps) on 16 vCPUs (Intel Xeon), summing to 6.0 min.", "r²SCAN+rVV10 single point with band energies, 3 runs (50 atoms, 24 k-points, bands at 36 k-points): 7 to 23 s each on 16 vCPUs, summing to 42 s.", "Together these used 1.8 vCPU-hours."]}}